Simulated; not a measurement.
{"formula": "MgAu3Zn3", "space_group": "R-3", "property": "relaxed structure and formation energy", "method": {"name": "r²SCAN", "program": "our DFT code", "known_error": "On alloys and other crystals with few anions or none in our tests, it missed measured formation enthalpies by 0.05 eV per atom and volumes by 1.5% on average. Its competing phases and elements may have used any of our builds. Put on one zero, their energies agreed within 0.13 meV per atom in nine of ten, but about one magnetic run in fifty ended in another state."}, "notes": ["A learned potential took the relaxation's first steps, and DFT finished it. No distortion of lower symmetry was looked for, except any that an order of spins or orbitals brings, so the crystal may be unstable against one.", "The values with spin–orbit coupling rest on a further run, with no atom moved. All the others leave it out. In our tests on six compounds, our DFT code and VASP differed by 0.01 eV per atom on average in the coupling's effect on the formation energy.", "The hull is built from a list of measured and predicted phases of these elements, in the same method. Most of those were relaxed by a learned potential and then loosely by DFT, which in a few left the potential's cell as it was.", "In our tests the cohesive energies of 22 transition metals missed by 0.4 eV per atom on average, and a compound carries its elements' errors in proportion.", "The states at the Fermi level are averaged over about 0.1 eV.", "The formation energy is relative to hcp Mg, fcc Au and hcp Zn.", "Our list of phases has no other structure of this formula, so none was compared."], "values": {"formation_energy_eV_per_atom": -0.308, "energy_above_hull_meV_per_atom": 22, "cohesive_energy_eV_per_atom": 2.65, "band_gap_eV": 0.0, "states_at_fermi_level_per_eV_per_atom": 0.25, "unenhanced_sommerfeld_coefficient_mJ_per_K2_per_mol_of_atoms": 0.6, "density_g_per_cm3": 11.18, "volume_Å3_per_atom": 17.22, "magnetic_order": "none", "formation_energy_with_spin_orbit_eV_per_atom": -0.323, "band_gap_with_spin_orbit_eV": 0.0, "states_at_fermi_level_with_spin_orbit_per_eV_per_atom": 0.24, "dimensions_of_bonding": 3, "is_polar": false, "nearest_neighbours_Å": {"Au–Zn": 2.59, "Mg–Au": 2.77}, "neighbours": {"Mg": "6 Au (3 at 2.77 and 3 at 2.88 Å) and 6 Zn (3 at 3.01 and 3 at 3.10 Å)", "Au": "4 Zn at 2.59 to 2.67 Å, 2 Mg at 2.77 and 2.88 Å and 4 Au (2 at 2.87 and 2 at 3.01 Å)", "Zn": "4 Au at 2.59 to 2.67 Å, 3 Zn (2 at 2.67 and 1 at 3.08 Å) and 2 Mg at 3.01 and 3.10 Å"}, "shortest_distances_of_other_pairs_Å": {"Mg–Mg": 3.94}, "lowest_mixture_of_other_formulas": [{"formula": "MgAu2Zn", "space_group": "P6_3/mmc", "share_of_atoms": 0.571, "formation_energy_eV_per_atom": -0.431, "structure_is_from": "OQMD"}, {"formula": "Au2Zn3", "space_group": "Cmcm", "share_of_atoms": 0.238, "formation_energy_eV_per_atom": -0.211, "structure_is_from": "Alexandria"}, {"formula": "AuZn3", "space_group": "Pm-3n", "share_of_atoms": 0.191, "formation_energy_eV_per_atom": -0.18, "structure_is_from": "the Materials Project"}], "energy_above_that_mixture_meV_per_atom": 22}, "structure": {"cell": {"a": 6.819, "c": 17.959}, "sites": [["Mg", "6c", 0, 0, 0.1637], ["Au", "18f", 0.0083, 0.2588, 0.5637], ["Zn", "18f", 0.0221, 0.413, 0.3754]], "relaxed_in": "r²SCAN", "before_relaxation": {"source": "a calculated one from the Alexandria database", "space_group": "R-3", "cell": {"a": 6.858, "c": 18.377}, "sites": [["Mg", "6c", 0, 0, 0.164], ["Au", "18f", 0.0113, 0.2595, 0.5633], ["Zn", "18f", 0.0291, 0.418, 0.3745]]}}, "notes_on_the_results": {"notes": ["No lower state came from starting with parallel spins."]}, "run_times": {"relaxation_and_ground_state": ["The learned potential PET-MAD, first guess at the structure, which DFT may not use (14 atoms): 14 s on 4 vCPUs (Intel Xeon).", "Our DFT code, r²SCAN single point, 2 runs (14 atoms): 19 s (5×5×5 k-mesh, light settings) and 25 s (50 k-points, spin-polarised) on 4 vCPUs (Intel Xeon).", "Our DFT code, r²SCAN single point, 3 runs (14 atoms): from 4 s (5×5×5 k-mesh, spin-polarised, light settings) to 18 s (432 k-points) on 16 vCPUs, summing to 30 s.", "Our DFT code, r²SCAN relaxation, 2 runs (14 atoms): 13 s (432 k-points, 4 steps) and 16 s (196 k-points, 5 steps) on 16 vCPUs.", "Our DFT code, r²SCAN single point with band energies (14 atoms, 6×6×6 k-mesh, bands at 172 k-points): 25 s on 16 vCPUs (Intel Xeon).", "Our DFT code, r²SCAN single point with density of states (14 atoms, 98 k-points, 784-point k-mesh for the density of states): 15 s on 16 vCPUs (AMD EPYC).", "Our DFT code, r²SCAN+SOC single point with density of states (14 atoms, 98 k-points, 784-point k-mesh for the density of states): 77 s on 16 vCPUs (Intel Xeon).", "Together these used 51 vCPU-minutes."]}}